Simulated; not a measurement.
{"formula": "La6CSb2", "space_group": "Fm-3m", "property": "magnetic moments under pressure", "method": {"name": "r²SCAN+rVV10, from cells of slightly less and more volume with the shape and atoms relaxed, at 0 K", "program": "dft", "known_error": "In our tests of r²SCAN on three strongly magnetic metals, the net moment's fall with pressure was within 12% of the measured one in two of them, but three times too small in YFe₂, and in 29 crystals whose d ln m/d ln V was 1 or more, another meta-GGA found no magnetic order in half, and typically differed by a factor of two in the rest."}, "notes": ["The values leave out spin–orbit coupling."], "caution": "The crystal's structure or ground state is in some doubt; see the notes after the results.", "values": {"log_moment_slope_with_log_volume": null, "hydrostatic_bulk_modulus_GPa": null}, "structure": {"cell": {"a": 10.105}, "sites": [["La", "24e", 0.2483, 0, 0], ["C", "4a", 0, 0, 0], ["Sb", "8c", 0.25, 0.25, 0.25]], "relaxed_in": "r²SCAN+rVV10", "starting_structure": "a calculated one from the Alexandria database"}, "ground_state": {"method": "r²SCAN+rVV10", "program": "dft", "energy_above_hull_meV_per_atom": 94, "magnetic_order": "ferromagnetic", "kind_of_order_is_decided_in_this_method": false}, "notes_on_the_results": {"notes": ["The moments end in another state, even with no strain, so the numbers that follow may be far off, and don't count as results. With 2% less and more volume (steps of 0.02 in ln V), and the shape and atoms relaxed, in the same magnetic order, the pressure changes by +0.96 and −0.81 GPa, which is a bulk modulus of 44.2 GPa. The integral of the spin density's size, which is 0.21 μB per atom, changes by −19.02% when squeezed and by +30.50% when stretched, but some spins turn over, so no slope is given.", "The remaining notes are on the crystal's structure and ground state.", "The magnetic order is undecided, since a rougher run with opposed spins, which are slight within the atomic spheres, ended near or below parallel spins and wasn't followed up. DFT often gives a metal weak moments that the real one lacks, so this one's may not be real."]}, "run_times": {"this_property": ["r²SCAN+rVV10 relaxation in a fixed cell, 3 runs (9 atoms, 7×7×7 k-mesh, spin-polarised, 3 steps): 28 to 47 s each on 16 vCPUs (Intel Xeon), summing to 1.9 min."]}}